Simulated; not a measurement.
{"formula": "RhZnIn", "space_group": "P-62m", "property": "optical response and colour of a metal", "method": {"name": "r²SCAN", "program": "dft", "known_error": "In our tests on 21 metals, its reflectance near 633 nm missed the measured one by 4 percentage points in the median, but by 19 to 28 in copper, TiN and AuAl₂, and in an earlier test by 38 in VN."}, "notes": ["The spectrum is that of independent particles, without local fields or spin–orbit coupling. The free electrons' damping isn't calculated, but taken as 0.1 eV. The transitions between bands are smeared by 0.1 eV, and their lifetimes, which would smooth peaks and dips, are left out.", "A reflectance is a flat surface's at normal incidence, and the colour is that of its mirror reflection in daylight. They and ε are means over polarisations. The film is free-standing and has that mean ε, and the sunlight is AM1.5G. The sphere is far smaller than the wavelength, and a value for a range is a mean over photon energy.", "The lowest plasmon is taken as the first energy at which ε₁ rises through zero with an ε₂ under 2, or under 5 if that zero is sharp. The strongest peak of energy loss can lie far higher. Over 8 eV ε₁ often grazes zero, so the plasmon can be many eV wide, and another zero could have counted. Its energy hasn't been tested against measurement."], "caution": "The crystal's structure or ground state is in some doubt; see the notes after the results.", "values": {"unscreened_plasma_energy_of_free_electrons_eV": 5.46, "least_unscreened_plasma_energy_over_polarisations_eV": 5.1, "polarisation_of_plasmon_and_onset": "none, as they are those of the mean ε", "lowest_plasmon_eV": 12.76, "interband_onset_eV": null, "reflectance_percent": {"450 nm": 53, "550 nm": 57, "633 nm": 59, "650 nm": 59}, "permittivity_at_633_nm": {"ε1": -5.5, "ε2": 20}, "interband_ε2": {"0.5 eV": 104, "0.75 eV": 37, "1 eV": 26, "1.25 eV": 22, "1.5 eV": 22, "2 eV": 19, "3 eV": 9.5, "5 eV": 11}, "plasmonic_quality_−ε1/ε2_at_633_nm": 0.28, "colour_CIELAB": {"L*": 81, "a*": -1, "b*": 4, "C*": 4}, "sunlight_absorbed_by_an_opaque_piece_percent": 36, "daylight_through_a_10_nm_film_percent": 25, "width_of_hyperbolic_range_eV": 0.0, "absorption_of_a_small_sphere_in_water_um2_per_um3": {"400 to 700 nm": 20, "700 to 1350 nm": 5.5}, "mean_interband_ε2_from_800_to_2500_nm": 35}, "structure": {"cell": {"a": 6.691, "c": 3.875}, "sites": [["Rh", "1a", 0, 0, 0], ["Rh", "2d", "1/3", "2/3", 0.5], ["Zn", "3g", 0.2465, 0, 0.5], ["In", "3f", 0.5867, 0, 0]], "relaxed_in": "r²SCAN", "starting_structure": "a calculated one from the Alexandria database"}, "ground_state": {"method": "r²SCAN", "program": "dft", "energy_above_hull_meV_per_atom": 113, "magnetic_order": "none"}, "notes_on_the_results": {"notes": ["The free electrons' plasma energy is 5.46 eV (5.6 across c and 5.1 along c). The mean ε₁ first rises through zero at 3.41 eV, but with an ε₂ of 9.6 that is too damped to count as a plasmon. The lowest zero that is sharp, or has little loss, is the plasmon at 12.76 eV.", "Up to 8 eV, the mean ε₂ of the transitions between bands has a local peak of 113 at 0.4 eV. It is already over 1 at 0.3 eV, the lowest energy that is looked at, so no onset is given. A clear window, in which it stays under 1 just above the plasmon, is looked for only where the plasmon lies under 5 eV.", "At 633 nm, depending on the polarisation, it reflects 58% across c and 61% along c, a contrast of 2 points by the unrounded values.", "The absorption of a small sphere of it in water has no strong, clear peak between 0.5 and 5 eV, but rises to 50 μm² per μm³ by 5 eV. The sphere's plasmon needs ε₁ near −3.5 and a small ε₂.", "From 3.16 eV to 3.67 eV, ε₁ is negative for one polarisation and positive for another, and that is the widest of several such stretches. But to count as hyperbolic it has to be larger in size than ε₂ in both, and no such range is 0.05 eV wide. Within that stretch it comes nearest at 3.44 eV, where ε is 1.3 + 10i across c and −2.1 + 8.9i along c.", "The remaining notes are on the crystal's structure and ground state.", "Started from a learned potential's guess instead, DFT relaxes the crystal into another form, with space group P-62m and 16.27 Å³ per atom, which is 10 meV per atom lower, and which the energy above the hull doesn't count."]}, "run_times": {"this_property": ["r²SCAN single point with independent-particle optics (9 atoms, 539 k-points, 126 bands, k·p interpolation between the k-points): 1.9 min on 4 vCPUs (Intel Xeon)."]}}